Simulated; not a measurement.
{"formula": "La2MgPtO6", "space_group": "P2_1/c", "property": "point defect", "of": {"defect": "Pt on La's site"}, "method": {"name": "HSE06 supercell at one k-point, with the atoms held where r²SCAN left them after a search in PBEsol, and corrected for its size", "program": "VASP 6.6.1, with our DFT code for the band gap and the permittivities, and pydefect 0.10.1 for the correction", "known_error": "This sort of defect wasn't checked systematically, but donors' levels deeper than 0.1 eV were 0.3 eV from measured ones on average, and anion vacancies' 0.5 eV."}, "notes": ["Charges from +3 to −3 were calculated, in a supercell of 80 atoms whose images lie 11.2 Å apart. There, at one mean-value k-point, away from Γ, VASP relaxed 27 defect structures with PBEsol, and then, with r²SCAN, the best at each charge that the defect held. A relaxation stops, often at its first step in the second functional, once it is predicted to gain under 4 meV more in the first or 8 meV in the second, and that gain is counted. One that runs out of steps may have up to 50 meV left. The size correction (after Kumagai and Oba) uses a static permittivity of 18.6 to 19.2 by axis.", "Where Pt has a partly filled d or f shell, its levels are less sure, since its structures and spins come from semilocal functionals, and a hybrid too can misplace such a shell.", "Each charge's spin was chosen at a k-point that splits degenerate levels, and in PBEsol unless another came close there, so a higher one may be the true one. Only the nearest neighbours are listed, so longer bonds may be left out.", "The remaining notes are on the crystal's structure and ground state.", "In our tests on compounds of Rh, Ir, Pd, Pt or Au with oxygen or a halogen, the gap in r²SCAN was typically 30 to 50% narrower than HSE06's, which may itself be too wide."], "caution": "Some of these results are doubtful; see the notes after them.", "structure": {"cell": {"a": 5.589, "b": 5.642, "c": 9.692, "beta": 125.23}, "sites": [["La", "4e", 0.2589, 0.0414, 0.7498], ["Mg", "2a", 0, 0, 0], ["Pt", "2d", 0.5, 0, 0.5], ["O", "4e", 0.1695, 0.0187, 0.2519], ["O", "4e", 0.2567, 0.7087, 0.0443], ["O", "4e", 0.3372, 0.2129, 0.0446]], "relaxed_in": "r²SCAN", "starting_structure": "a calculated one from the Open Quantum Materials Database"}, "values": {"host_band_gap_eV": 3.9, "stable_charges": [1, 0, -1, -2, -3], "transition_levels": [{"charges": "+1/0", "above_valence_band_eV": 1.13, "below_conduction_band_eV": 2.77}, {"charges": "0/-1", "above_valence_band_eV": 1.22, "below_conduction_band_eV": 2.68}, {"charges": "-1/-2", "above_valence_band_eV": 2.89, "below_conduction_band_eV": 1.01}, {"charges": "-2/-3", "above_valence_band_eV": 3.13, "below_conduction_band_eV": 0.77}]}, "ground_state": {"method": "r²SCAN", "program": "our DFT code", "energy_above_hull_meV_per_atom": 0, "magnetic_order": "none"}, "notes_on_the_results": {"notes": ["VASP then ran HSE06 on six of the defect's structures and on the perfect cell, with the atoms held. Those are the states that were stable in r²SCAN or might become so, with any other spin that lay lowest in PBEsol but that neither of the two could hold, and the hybrid hasn't tested any other charge. The valence-band top is the perfect cell's highest level, moved by r²SCAN's step from its k-point to the true top, and the gap of 3.9 eV is HSE06's by our DFT code. These values leave out spin–orbit coupling, which narrows the ground state's gap by 0.09 eV.", "As the Fermi level rises through the gap, the defect's charge goes from +1 to 0, then −1, then −2, then −3. (+1/0) lies 1.13 eV above the valence-band top and 2.77 eV below the conduction-band bottom. (0/−1) lies 1.22 eV above the valence-band top and 2.68 eV below the conduction-band bottom. (−1/−2) lies 2.89 eV above the valence-band top and 1.01 eV below the conduction-band bottom. (−2/−3) lies 3.13 eV above the valence-band top and 0.77 eV below the conduction-band bottom.", "Counting from the valence-band top, the study from r²SCAN's energies, in the same gap, has (+1/0) at 1.30 eV; (0/−1) at 1.45 eV; (−1/−2) at 2.77 eV; (−2/−3) at 2.92 eV.", "At a charge of +1, it has 6 O at 2.07 to 2.25 Å, where La had 8 O at 2.41 to 2.80 Å (of which 2 O are now 3.21 to 3.35 Å away), and lies 0.5 Å off the site. At a charge of 0, with one unpaired electron and 67% of the atoms' spin on one Pt, it has 5 O at 2.08 to 2.47 Å, where La had 8 O at 2.41 to 2.80 Å (of which 3 O are now 2.92 to 3.36 Å away), and lies 0.6 Å off the site. At a charge of −1, it has 4 O at 2.05 to 2.10 Å, where La had 8 O at 2.41 to 2.80 Å (of which 4 O are now 3.24 to 3.60 Å away), and lies 0.9 Å off the site. At a charge of −2, with one unpaired electron and 78% of the atoms' spin on one Pt, it has 3 O at 2.07 to 2.79 Å, where La had 8 O at 2.41 to 2.80 Å (of which 5 O are now 2.64 to 3.59 Å away), and lies 0.7 Å off the site. At a charge of −3, it has 3 O at 2.03 to 2.94 Å, where La had 8 O at 2.41 to 2.80 Å (of which 5 O are now 3.14 to 3.62 Å away), and lies 0.8 Å off the site.", "At a charge of +2, HSE06 leaves a force of 0.9 eV/Å, net of any in the perfect cell, on an atom of a localised state that misses being stable by 0.15 eV, so that state might gain up to some tenths of an eV by relaxing.", "The charges 0 and −2 are stable by 0.12 eV at most, which is within this method's error, so they may not all be stable. In the study in r²SCAN, the last electron at a charge of −3 is bound hardly more deeply, if at all, than one that traps itself in the perfect crystal, which gains 0.91 eV with its self-interaction avoided. So it may belong or pass to the host, and that charge may not be stable. In such a compound of Pt, HSE06's gap may be too wide as well as too narrow, and the levels' depths err with it."]}, "run_times": {"this_property": ["Our DFT code, r²SCAN single point (20 atoms, 36 k-points): 13 s on 4 vCPUs (AMD EPYC).", "Our DFT code, HSE06 single point with band energies (20 atoms, 32 k-points, bands at 1 k-point): 1.9 min on 16 vCPUs (AMD EPYC).", "Our DFT code, r²SCAN single point with band energies (20 atoms, 72 k-points, bands at 4 k-points): 22 s on 4 vCPUs (AMD EPYC).", "Our DFT code, r²SCAN DFPT Γ-point phonons, permittivity and Born charges with their ground state (20 atoms, 75 k-points, further k-points of its own for the field's response): 63 s on 16 vCPUs (AMD EPYC).", "pydefect, finite-size charge corrections, 35 runs: 2 to 3 s each on 4 vCPUs (Intel Xeon), summing to 73 s.", "Its runs, timed or not, include those on the perfect crystal, and the semilocal search for the defect's structures."]}}